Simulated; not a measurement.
{"formula": "Ho(TeO3)Cl", "space_group": "Pnma", "property": "surface energy and band edges", "of": {"face": "(0 1 0)", "termination": "O, with HoTeOCl at 1.28 Å beneath it as cut"}, "method": {"name": "r²SCAN on a slab, with HSE06 for the band edges that are marked so", "program": "our DFT code", "known_error": "In our tests on ten faces, ionisation energies were on average 0.4 eV off in HSE06 and 0.8 in r²SCAN, and up to 1.1 and 1.7 too low (MgO), and seven faces' affinities 0.3 and 0.4 eV off on average, and up to 0.9 and 1.2; the surface energy is untested."}, "notes": ["The band edges are the crystal's own, and leave out the face's states in the gap.", "The cut breaks 6.0 Ho–O (2.24 Å) bonds per nm², for the two new faces together.", "The band edges leave out the 4f levels of Ho, which may really lie in the gap and set the ionisation energy or the affinity.", "The slab is bare and stoichiometric. A learned potential (PET-OMat) chose its cut and starting positions, from which r²SCAN relaxed it, with its middle held. A reconstruction may have been missed.", "The values leave out spin–orbit coupling.", "The remaining notes are on the crystal's structure and ground state.", "Ho is calculated as trivalent, with its 4f electrons held in the core, so their moment and levels are left out. Its PAW file is pslibrary's, regenerated with an added f projector that was set by agreement with VASP.", "The gap in r²SCAN is usually too narrow, but the 4f levels that are left out, above all Pr's and Tb's, can really lie inside a wide gap, and make the real one narrower still.", "The ground state's values with spin–orbit coupling are our DFT code's without it, plus the changes that VASP finds in r²SCAN, since our DFT code can't add it with our PAW files that hold 4f electrons in the core."], "values": {"surface_energy_J_per_m2": 0.52, "ionisation_energy_eV": 7.6, "electron_affinity_eV": 3.2, "ionisation_energy_hse06_eV": 8.17, "electron_affinity_hse06_eV": 2.87, "gap_at_face_eV": 4.21, "filled_surface_states_above_valence_top_eV": 0.19, "tensile_surface_stress_averaged_over_directions_N_per_m": 0.8, "outer_atoms_move_out_from_slab_middle_A": {"O": 0.05}}, "structure": {"cell": {"a": 7.381, "b": 6.936, "c": 9.04}, "sites": [["Ho", "4c", 0.0914, 0.25, 0.0362], ["Te", "4c", 0.1857, 0.25, 0.6306], ["Cl", "4c", 0.4239, 0.25, 0.1904], ["O", "4c", 0.2407, 0.25, 0.8299], ["O", "8d", 0.143, 0.5663, 0.0667]], "relaxed_in": "r²SCAN", "starting_structure": "a measured one from the Crystallography Open Database", "slab": {"atoms": 72, "thickness_A": 20.8, "surface_cell": {"a": 7.38, "b": 9.04, "gamma": 90.0}}}, "ground_state": {"method": "r²SCAN", "program": "our DFT code", "energy_above_hull_meV_per_atom": 0, "magnetic_order_without_4f_moments": "none"}, "run_times": {"this_property": ["The learned potential PET-OMat, first guess at the structure, which DFT may not use (24 atoms): 9 s on 4 vCPUs (Intel Xeon).", "The learned potential PET-OMat, screening and relaxations of candidate slabs, 3 runs (at most 128 atoms): from 2.9 min (1 face) to 10 min (13 faces) on 16 vCPUs (Intel Xeon), summing to 16 min.", "Our DFT code, r²SCAN relaxation in a fixed cell, 6 runs (6 k-points, cell with vacuum): from 27 s (48 atoms, 6 steps) to 3.0 min (144 atoms, 8 steps) on 16 vCPUs (AMD EPYC), summing to 8.4 min.", "Our DFT code, r²SCAN single point, 9 runs: from 13 s (48 atoms, 18 k-points) to 1.9 min (144 atoms, 6 k-points, cell with vacuum) on 16 vCPUs (AMD EPYC), summing to 4.9 min.", "Our DFT code, r²SCAN single point, 3 runs: from 16 s (24 atoms, 36 k-points) to 41 s (48 atoms, 4 k-points, cell with vacuum) on 4 vCPUs (AMD EPYC), summing to 75 s.", "Our DFT code, r²SCAN single point with band energies, 3 runs (cell with vacuum): from 41 s (72 atoms, 9 k-points, bands at 14 k-points) to 5.5 min (144 atoms, 6 k-points, bands at 17 k-points) on 16 vCPUs (AMD EPYC), summing to 7.0 min.", "Our DFT code, r²SCAN single point with band energies, 2 runs (24 atoms, bands at 1 k-point): 11 s (3×3×3 k-mesh) and 12 s (18 k-points) on 4 vCPUs (AMD EPYC).", "Our DFT code, HSE06 single point with band energies (24 atoms, 18 k-points, bands at 3 k-points): 2.6 min on 16 vCPUs (AMD EPYC).", "Our DFT code, HSE06 single point, 2 runs (48 atoms, 4 k-points, cell with vacuum): 22 to 84 min each on 16 vCPUs (AMD EPYC).", "Our DFT code, HSE06 single point (96 atoms, 2 k-points, cell with vacuum): 24 min on 32 vCPUs (AMD EPYC).", "Together these used 52 vCPU-hours.", "These runs were for 3 cuts of its faces together."]}}